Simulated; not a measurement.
{"series": "Responses to fields and strains: ZnO with 32 Mg on cation sites, in a cell of 48 formula units, as a film", "what_changes": "the strain", "about": "These values are gathered from the members' own records, and the series may have further members that aren't given here. A pair of members is compared in the methods that have both. The methods disagree on it if two put it in opposite orders, each by more than any stated margin, and it's otherwise too close to tell if one is within that margin. Signs are counted likewise. A percentage is null where the mean size is within the margin. Agreement between methods doesn't show that they're right.", "quantities": [{"quantity": "the wurtzite phase's static permittivity along c", "methods_and_checks": ["DFT, for one domain at 0 K, from structures that the learned potential PET-MAD proposed. Each functional has its own relaxations. Against measurements, the static permittivity of stress-free cells in r²SCAN+rVV10 had errors of +12 to +18% (2 values) in ZnO and its alloys."], "members": [{"member": "-3%", "r²SCAN+rVV10": 6.62, "r²SCAN": 6.68, "PBEsol": 7.16, "LDA": 6.8}, {"member": "-2%", "r²SCAN+rVV10": 6.82, "r²SCAN": 6.88, "PBEsol": 7.37, "LDA": 7.01}, {"member": "-1%", "r²SCAN+rVV10": 7.06, "r²SCAN": 7.11, "PBEsol": 7.63, "LDA": 7.25}, {"member": "0%", "r²SCAN+rVV10": 7.36, "r²SCAN": 7.4, "PBEsol": 7.95, "LDA": 7.56}, {"member": "1%", "r²SCAN+rVV10": 7.76, "r²SCAN": 7.77, "PBEsol": 8.37, "LDA": 7.99}, {"member": "2%", "r²SCAN+rVV10": 8.44, "r²SCAN": 8.34, "PBEsol": 9.03, "LDA": 8.7}, {"member": "3%", "note": "No value in r²SCAN+rVV10. It flattened into the non-polar layered structure."}], "agreement": {"margin": 0.05, "all methods": {"on_each_member's_sign": {"agree": 6, "disagree": 0}, "on_each_pair's_order": {"agree": 15, "disagree": 0}}, "r²SCAN against r²SCAN+rVV10": {"on_each_member's_sign": {"agree": 6, "disagree": 0}, "on_each_pair's_order": {"agree": 15, "disagree": 0}, "mean_difference": 0.02, "mean_absolute_difference_as_percent_of_the_mean_size": 0.7, "mean_absolute_difference_in_changes_between_members_as_percent_of_their_mean_size": 7.9}, "PBEsol against r²SCAN+rVV10": {"on_each_member's_sign": {"agree": 6, "disagree": 0}, "on_each_pair's_order": {"agree": 15, "disagree": 0}, "mean_difference": 0.575, "mean_absolute_difference_as_percent_of_the_mean_size": 7.8, "mean_absolute_difference_in_changes_between_members_as_percent_of_their_mean_size": 4.0}, "LDA against r²SCAN+rVV10": {"on_each_member's_sign": {"agree": 6, "disagree": 0}, "on_each_pair's_order": {"agree": 15, "disagree": 0}, "mean_difference": 0.208, "mean_absolute_difference_as_percent_of_the_mean_size": 2.8, "mean_absolute_difference_in_changes_between_members_as_percent_of_their_mean_size": 4.3}}}, {"quantity": "the wurtzite phase's e33, in C/m²", "methods_and_checks": ["DFT, for one domain at 0 K, from structures that the learned potential PET-MAD proposed. Each functional has its own relaxations. Against measurements, the constants e of stress-free cells in r²SCAN+rVV10 had errors of +9 to +43% (3 values) in ZnO and its alloys."], "members": [{"member": "-3%", "r²SCAN+rVV10": 1.15, "r²SCAN": 1.1, "PBEsol": 1.11, "LDA": 1.18}, {"member": "-2%", "r²SCAN+rVV10": 1.29, "r²SCAN": 1.24, "PBEsol": 1.25, "LDA": 1.32}, {"member": "-1%", "r²SCAN+rVV10": 1.45, "r²SCAN": 1.4, "PBEsol": 1.41, "LDA": 1.49}, {"member": "0%", "r²SCAN+rVV10": 1.66, "r²SCAN": 1.6, "PBEsol": 1.61, "LDA": 1.7}, {"member": "1%", "r²SCAN+rVV10": 1.93, "r²SCAN": 1.84, "PBEsol": 1.87, "LDA": 1.98}, {"member": "2%", "r²SCAN+rVV10": 2.35, "r²SCAN": 2.19, "PBEsol": 2.24, "LDA": 2.41}, {"member": "3%", "note": "No value in r²SCAN+rVV10. It flattened into the non-polar layered structure."}], "agreement": {"margin": 0.015, "all methods": {"on_each_member's_sign": {"agree": 6, "disagree": 0}, "on_each_pair's_order": {"agree": 15, "disagree": 0}}, "r²SCAN against r²SCAN+rVV10": {"on_each_member's_sign": {"agree": 6, "disagree": 0}, "on_each_pair's_order": {"agree": 15, "disagree": 0}, "mean_difference": -0.0767, "mean_absolute_difference_as_percent_of_the_mean_size": 4.7, "mean_absolute_difference_in_changes_between_members_as_percent_of_their_mean_size": 8.4}, "PBEsol against r²SCAN+rVV10": {"on_each_member's_sign": {"agree": 6, "disagree": 0}, "on_each_pair's_order": {"agree": 15, "disagree": 0}, "mean_difference": -0.0567, "mean_absolute_difference_as_percent_of_the_mean_size": 3.5, "mean_absolute_difference_in_changes_between_members_as_percent_of_their_mean_size": 5.2}, "LDA against r²SCAN+rVV10": {"on_each_member's_sign": {"agree": 6, "disagree": 0}, "on_each_pair's_order": {"agree": 15, "disagree": 0}, "mean_difference": 0.0417, "mean_absolute_difference_as_percent_of_the_mean_size": 2.5, "mean_absolute_difference_in_changes_between_members_as_percent_of_their_mean_size": 2.6}}}, {"quantity": "the wurtzite phase's d33 with its plane clamped, in pm/V", "methods_and_checks": ["DFT, for one domain at 0 K, from structures that the learned potential PET-MAD proposed. Each functional has its own relaxations. Against measurements, the constants d of stress-free cells in r²SCAN+rVV10 had errors of +71 to +122% (2 values) in ZnO and its alloys."], "members": [{"member": "-3%", "r²SCAN+rVV10": 4.77, "r²SCAN": 4.6, "PBEsol": 4.88, "LDA": 4.82}, {"member": "-2%", "r²SCAN+rVV10": 5.96, "r²SCAN": 5.74, "PBEsol": 6.11, "LDA": 6.02}, {"member": "-1%", "r²SCAN+rVV10": 7.61, "r²SCAN": 7.28, "PBEsol": 7.79, "LDA": 7.7}, {"member": "0%", "r²SCAN+rVV10": 10.09, "r²SCAN": 9.56, "PBEsol": 10.29, "LDA": 10.23}, {"member": "1%", "r²SCAN+rVV10": 14.36, "r²SCAN": 13.23, "PBEsol": 14.43, "LDA": 14.62}, {"member": "2%", "r²SCAN+rVV10": 24.63, "r²SCAN": 20.8, "PBEsol": 23.32, "LDA": 25.41}, {"member": "3%", "note": "No value in r²SCAN+rVV10. It flattened into the non-polar layered structure."}], "agreement": {"margin": 0.05, "all methods": {"on_each_member's_sign": {"agree": 6, "disagree": 0}, "on_each_pair's_order": {"agree": 15, "disagree": 0}}, "r²SCAN against r²SCAN+rVV10": {"on_each_member's_sign": {"agree": 6, "disagree": 0}, "on_each_pair's_order": {"agree": 15, "disagree": 0}, "mean_difference": -1.03, "mean_absolute_difference_as_percent_of_the_mean_size": 9.2, "mean_absolute_difference_in_changes_between_members_as_percent_of_their_mean_size": 16.7}, "PBEsol against r²SCAN+rVV10": {"on_each_member's_sign": {"agree": 6, "disagree": 0}, "on_each_pair's_order": {"agree": 15, "disagree": 0}, "mean_difference": -0.1, "mean_absolute_difference_as_percent_of_the_mean_size": 3.0, "mean_absolute_difference_in_changes_between_members_as_percent_of_their_mean_size": 6.2}, "LDA against r²SCAN+rVV10": {"on_each_member's_sign": {"agree": 6, "disagree": 0}, "on_each_pair's_order": {"agree": 15, "disagree": 0}, "mean_difference": 0.23, "mean_absolute_difference_as_percent_of_the_mean_size": 2.0, "mean_absolute_difference_in_changes_between_members_as_percent_of_their_mean_size": 3.4}}}, {"quantity": "the wurtzite phase's thickness coupling kt², in %", "methods_and_checks": ["DFT, for one domain at 0 K, from structures that the learned potential PET-MAD proposed. Each functional has its own relaxations. This quantity wasn't checked against measurements in ZnO."], "members": [{"member": "-3%", "r²SCAN+rVV10": 8.5, "r²SCAN": 7.9, "PBEsol": 7.9, "LDA": 8.6}, {"member": "-2%", "r²SCAN+rVV10": 11.3, "r²SCAN": 10.5, "PBEsol": 10.5, "LDA": 11.4}, {"member": "-1%", "r²SCAN+rVV10": 15.1, "r²SCAN": 13.9, "PBEsol": 14.0, "LDA": 15.2}, {"member": "0%", "r²SCAN+rVV10": 20.4, "r²SCAN": 18.9, "PBEsol": 19.1, "LDA": 20.6}, {"member": "1%", "r²SCAN+rVV10": 28.7, "r²SCAN": 26.1, "PBEsol": 26.7, "LDA": 29.0}, {"member": "2%", "r²SCAN+rVV10": 43.6, "r²SCAN": 38.1, "PBEsol": 39.5, "LDA": 44.3}, {"member": "3%", "note": "No value in r²SCAN+rVV10. It flattened into the non-polar layered structure."}], "agreement": {"margin": 0.15, "all methods": {"on_each_member's_sign": {"agree": 6, "disagree": 0}, "on_each_pair's_order": {"agree": 15, "disagree": 0}}, "r²SCAN against r²SCAN+rVV10": {"on_each_member's_sign": {"agree": 6, "disagree": 0}, "on_each_pair's_order": {"agree": 15, "disagree": 0}, "mean_difference": -2.03, "mean_absolute_difference_as_percent_of_the_mean_size": 9.6, "mean_absolute_difference_in_changes_between_members_as_percent_of_their_mean_size": 13.0}, "PBEsol against r²SCAN+rVV10": {"on_each_member's_sign": {"agree": 6, "disagree": 0}, "on_each_pair's_order": {"agree": 15, "disagree": 0}, "mean_difference": -1.65, "mean_absolute_difference_as_percent_of_the_mean_size": 7.8, "mean_absolute_difference_in_changes_between_members_as_percent_of_their_mean_size": 9.1}, "LDA against r²SCAN+rVV10": {"on_each_member's_sign": {"agree": 6, "disagree": 0}, "on_each_pair's_order": {"agree": 15, "disagree": 0}, "mean_difference": 0.25, "mean_absolute_difference_as_percent_of_the_mean_size": 1.2, "mean_absolute_difference_in_changes_between_members_as_percent_of_their_mean_size": 1.6}}}, {"quantity": "the wurtzite phase's C33, in GPa", "methods_and_checks": ["DFT, for one domain at 0 K, from structures that the learned potential PET-MAD proposed. Each functional has its own relaxations. Against measurements, the stiffness of stress-free cells in r²SCAN+rVV10 had errors of −19 to +14% (5 values) in ZnO and its alloys."], "members": [{"member": "-3%", "r²SCAN+rVV10": 240.0, "r²SCAN": 240.0, "PBEsol": 227.0, "LDA": 244.0}, {"member": "-2%", "r²SCAN+rVV10": 216.0, "r²SCAN": 216.0, "PBEsol": 204.0, "LDA": 219.0}, {"member": "-1%", "r²SCAN+rVV10": 191.0, "r²SCAN": 192.0, "PBEsol": 181.0, "LDA": 193.0}, {"member": "0%", "r²SCAN+rVV10": 164.0, "r²SCAN": 167.0, "PBEsol": 157.0, "LDA": 166.0}, {"member": "1%", "r²SCAN+rVV10": 134.0, "r²SCAN": 139.0, "PBEsol": 130.0, "LDA": 135.0}, {"member": "2%", "r²SCAN+rVV10": 95.0, "r²SCAN": 105.0, "PBEsol": 96.0, "LDA": 95.0}, {"member": "3%", "note": "No value in r²SCAN+rVV10. It flattened into the non-polar layered structure."}], "agreement": {"margin": 1.5, "all methods": {"on_each_member's_sign": {"agree": 6, "disagree": 0}, "on_each_pair's_order": {"agree": 15, "disagree": 0}}, "r²SCAN against r²SCAN+rVV10": {"on_each_member's_sign": {"agree": 6, "disagree": 0}, "on_each_pair's_order": {"agree": 15, "disagree": 0}, "mean_difference": 3.17, "mean_absolute_difference_as_percent_of_the_mean_size": 1.8, "mean_absolute_difference_in_changes_between_members_as_percent_of_their_mean_size": 6.7}, "PBEsol against r²SCAN+rVV10": {"on_each_member's_sign": {"agree": 6, "disagree": 0}, "on_each_pair's_order": {"agree": 15, "disagree": 0}, "mean_difference": -7.5, "mean_absolute_difference_as_percent_of_the_mean_size": 4.5, "mean_absolute_difference_in_changes_between_members_as_percent_of_their_mean_size": 9.7}, "LDA against r²SCAN+rVV10": {"on_each_member's_sign": {"agree": 6, "disagree": 0}, "on_each_pair's_order": {"agree": 15, "disagree": 0}, "mean_difference": 2.0, "mean_absolute_difference_as_percent_of_the_mean_size": 1.2, "mean_absolute_difference_in_changes_between_members_as_percent_of_their_mean_size": 2.6}}}]}